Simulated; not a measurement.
{"formula": "Ba4Bi5As2", "space_group": "P2/m", "property": "orbital make-up of the electronic states", "method": {"name": "r²SCAN+rVV10, with Löwdin's projections of the states", "program": "our DFT code", "known_error": "In our tests on 61 crystals, our DFT code and VASP agreed within 0.05 eV on a centre and 1 point on a share nine times in ten, but another choice of orbitals often changes a share by 10 to 60% of itself, and typically moves a centre by 0.1 eV, or by 0.3 for an early metal's d and 0.7 for a metal's p."}, "notes": ["Our DFT code projects the states on free atoms' orbitals, made orthogonal by Löwdin's method, and our own script averages over energy, so counts and shares are approximate.", "A shell's centre is the mean energy of the middle 80% of its filled states, over all its element's atoms, and its marks are the means around their 10% and 90% points. Its count includes its share of the bonds, so a formally empty shell has one too.", "Energies are from the Fermi level, and states are counted down to −17 eV. A shell may have gaps between its marks, so its centre is a mean and needn't be a level. Weight in a distant band can pull a mark far out, and the centre too.", "Densities of states are of both spins, and are converged to about 5%, except beside narrow peaks and in dips. Those at the Fermi level are averaged over about 0.1 eV, so beside a steep edge they take in its tail.", "The rest of the states lies in shells that aren't named, such as most elements' outer s, or in no orbital, as between the atoms. Most metals' empty p shells aren't projected on, so their neighbours' counts and shares take in part of that weight.", "The empty d shell of Ba is projected on for the shares, and not for the counts.", "The d shell of Ba is wide enough to take in part of the neighbours' states, so its weight at the Fermi level can be too high.", "These states are calculated without spin–orbit coupling, which would split Ba 5p and Bi 6p."], "structure": {"cell": {"a": 8.155, "b": 4.949, "c": 9.657, "beta": 96.38}, "sites": [["Ba", "2m", 0.2684, 0, 0.5823], ["Ba", "2m", 0.2864, 0, 0.1385], ["Bi", "1b", 0, 0.5, 0], ["Bi", "2n", 0.031, 0.5, 0.3334], ["Bi", "2n", 0.348, 0.5, 0.8616], ["As", "2n", 0.4234, 0.5, 0.3821]], "relaxed_in": "r²SCAN+rVV10", "starting_structure": "a calculated one from the Alexandria database"}, "values": {"filled_shells": {"Ba 5p": {"electrons_per_atom": 6.0, "centre_eV": -13.9, "lower_mark_eV": -14.2, "upper_mark_eV": -13.3}, "Bi 6s": {"electrons_per_atom": 1.9, "centre_eV": -10.56, "lower_mark_eV": -12.0, "upper_mark_eV": -7.6}, "Bi 6p": {"electrons_per_atom": 3.8, "centre_eV": -2.1, "lower_mark_eV": -5.4, "upper_mark_eV": -0.5}, "As 4s": {"electrons_per_atom": 1.8, "centre_eV": -10.65, "lower_mark_eV": -13.1, "upper_mark_eV": -6.9}, "As 4p": {"electrons_per_atom": 4.0, "centre_eV": -2.83, "lower_mark_eV": -6.3, "upper_mark_eV": -1.0}}, "states_at_the_fermi_level_per_eV_per_atom": 0.38, "mean_states_per_eV_per_atom_in_ranges_from_the_fermi_level": {"−1.5 to 0 eV": 0.57, "−0.3 to 0 eV": 0.42, "0 to 0.3 eV": 0.43, "0 to 1.5 eV": 0.39}, "shares_at_the_fermi_level_percent": {"Bi 6p": 62, "Ba 5d": 18, "As 4p": 12, "Bi 6s": 3, "As 4s": 2, "the rest": 4}, "states_at_the_fermi_level_per_eV_per_atom_of_its_element": {"Ba 5d": 0.18, "Bi 6s": 0.024, "Bi 6p": 0.51, "As 4s": 0.035, "As 4p": 0.25}}, "ground_state": {"method": "r²SCAN+rVV10", "program": "our DFT code", "energy_above_hull_meV_per_atom": 40, "magnetic_order": "none"}, "notes_on_the_results": {"notes": ["Within 1.5 eV of the Fermi level the density of states, per eV and atom and averaged over about 0.1 eV, is highest (0.86) at the lower end of that range. Within 1.5 eV of the Fermi level it is lowest (0.31) at +0.70 eV.", "The remaining notes are on the crystal's structure and ground state.", "Spin–orbit coupling takes the ground state's density of states at the Fermi level from 0.38 to 0.30 per eV per atom."]}, "run_times": {"this_property": ["Our DFT code, r²SCAN+rVV10 single point with density of states, 2 runs (11 atoms, 140 k-points, 728-point k-mesh for the density of states): 58 s each on 16 vCPUs (AMD EPYC).", "Of these, the runs added for the analysis of the shells (methods run: r²SCAN+rVV10) used 15 vCPU-minutes.", "Of these, the runs added for the analysis of the Fermi level (methods run: r²SCAN+rVV10) used 15 vCPU-minutes.", "A calculation may also rest on runs that weren't added for it."]}}